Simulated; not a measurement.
{"formula": "BaCoO3", "space_group": "C2", "property": "magnetic ordering temperature, exchange couplings and magnons", "method": {"name": "r²SCAN+U (U = 2.3 eV on Co) fit to collinear orders' energies, with a classical Monte Carlo", "program": "The DFT code and UppASD 6.0.2", "known_error": "On oxides and fluorides with a U it was mostly too low, and came within a quarter of the measured ordering temperature for 7 of 9 in our first test but only 1 of 11 in a second, where it gave 0.1 to 2 times the measured one, and it was far too high for a ferromagnetic iodide."}, "notes": ["The couplings are from the energies of collinear orders, with the relaxed crystal held. 25 runs were made, in cells of up to 30 atoms. The k-meshes have 48 to 96 points.", "In a ferrimagnet the Curie–Weiss temperature describes only the susceptibility far above the transition, and says little about the transition itself.", "The Curie–Weiss temperature is much rougher than an ordering temperature, and can have the wrong sign where couplings compete.", "A coupling's neighbours are the number of such pairs that an atom of its first site has, on average.", "With the same couplings, quantum spins S would have mean-field and Curie–Weiss temperatures (S + 1)/S times as large as these classical ones.", "With a U the couplings and magnons may still be too strong. Classical spins order too low, which can hide that in the temperature.", "An element's sites are numbered as they come in the structure.", "The remaining notes are on the crystal's structure and ground state.", "In our tests on oxides, the gap in r²SCAN with a U missed measured ones by 0.5 eV on average, and was about as often too wide as too narrow.", "r²SCAN+U can choose the wrong magnetic order, or give one to a crystal that really has none.", "With a U, an order of the d orbitals can distort a crystal far more than it really does."], "caution": "Some of these results are doubtful; see the notes after them.", "values": {"curie_temperature_K": 30, "mean_field_temperature_K": 65, "curie_weiss_temperature_K": 15, "model_keeps_the_order": true, "magnon_bandwidth_meV": 70, "spin_wave_stiffness_meV_Å2": 124, "exchange_stiffness_pJ_per_m": 0.26, "mean_spins_with_what_they_induce_μB": {"Co1": 1.0, "Co2": 1.0}, "chief_couplings": [{"pair": "Co1–Co2", "distance_Å": 2.46, "neighbours": 2, "spins": "opposed", "J_meV": -3.6}, {"pair": "Co1–Co2", "distance_Å": 5.49, "neighbours": 2, "spins": "opposed", "J_meV": -0.19}, {"pair": "Co1–Co2", "distance_Å": 5.57, "neighbours": 2, "spins": "opposed", "J_meV": -0.32}, {"pair": "Co2–Co2", "distance_Å": 3.8, "neighbours": 1, "spins": "parallel", "J_meV": 9.1}, {"pair": "Co2–Co2", "distance_Å": 3.85, "neighbours": 2, "spins": "parallel", "J_meV": 3.3}, {"pair": "Co2–Co2", "distance_Å": 4.92, "neighbours": 1, "spins": "parallel", "J_meV": -0.8}, {"pair": "Co1–Co1", "distance_Å": 5.63, "neighbours": 4, "spins": "parallel", "J_meV": -0.38}]}, "structure": {"cell": {"a": 9.742, "b": 5.661, "c": 7.618, "beta": 114.44}, "sites": [["Ba", "2a", 0, 0, 0], ["Ba", "4c", 0.2207, 0.0027, 0.663], ["Co", "2b", 0, 0.5053, 0.5], ["Co", "4c", 0.1179, 0.5072, 0.8544], ["O", "2a", 0, 0.4899, 0], ["O", "4c", 0.0137, 0.7227, 0.3247], ["O", "4c", 0.0152, 0.2885, 0.3279], ["O", "4c", 0.2051, 0.5025, 0.6789], ["O", "4c", 0.2492, 0.2304, 0.9942]], "relaxed_in": "r²SCAN+U (U = 2.3 eV on Co)", "starting_structure": "a calculated one from the Open Quantum Materials Database"}, "ground_state": {"method": "r²SCAN+U", "program": "dft", "energy_above_hull_meV_per_atom": 46, "magnetic_order": "ferrimagnetic"}, "notes_on_the_results": {"notes": ["They are fitted to E = −Σ J e·e over pairs of unit vectors, so a positive J favours parallel spins. There are 16 couplings, out to 6.8 Å, which take in those of longer bonds. Of the couplings, 9 are too small to tell from none, and taken as none. The fit has no separate term for 4 bonds within that reach, the shortest at 6.17 Å, so their couplings are either missing or taken in by others. The fit misses the energies by 0.10 meV per spin, where those energies span 15 meV per spin. With only 7 of the couplings it misses by 0.20, so the others may be standing in for something else, and the results are rough.", "All of one atom's couplings add up to: Co1 +6.77, Co2 +19.0 meV. In such a sum each counts as positive where it favours this order. In the model, parallel spins lie 5.5 meV per spin above this order, with the structure held.", "In the model this order is stable against every small turn, so no spiral, canting or other order lies lower.", "The magnons are from linear spin-wave theory without anisotropy. Their stiffness is the geometric mean of three principal values that run from 100 to 160 meV Å².", "The remaining notes are on the crystal's structure and ground state.", "The crystal's relaxation began in space group R-3m with 15 atoms in the primitive cell, and didn't keep that symmetry.", "The crystal lies 46 meV per atom above another structure of this formula, one from the Materials Project in space group P6_3/mmc."]}, "run_times": {"this_property": ["r²SCAN+U single point, 2 runs (15 atoms, 96 k-points, spin-polarised): 70 to 83 s each on 4 vCPUs (Intel Xeon).", "r²SCAN+U single point, 23 runs (spin-polarised): from 29 s (15 atoms, 96 k-points) to 1.7 min (30 atoms, 50 k-points) on 16 vCPUs (Intel Xeon), summing to 25 min.", "UppASD, classical Heisenberg Monte Carlo temperature scan with the model's ground state and spin waves (3 spins and 12 couplings per cell, supercells of some thousands of spins): 27 s on 16 vCPUs (AMD EPYC).", "Together these used 6.9 vCPU-hours."]}}